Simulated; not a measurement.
{"formula": "LuFe2B2", "space_group": "I4/mmm", "property": "Bader charges", "method": {"name": "r²SCAN, with Bader's analysis of the density", "program": "our DFT code", "known_error": "In our tests on over 100 crystals, our DFT code's and VASP's mean charges of an element differed by 0.01 e in the median, and by about 0.3 e at most, in perchlorates, where our DFT code's match a calculation with all the electrons."}, "notes": ["A Bader charge is not an oxidation state: in a salt it's usually smaller, and in an alloy it also counts how the atoms share the space.", "Our own script averages the atoms' charges, and gives any maximum of the density on a bond between two like atoms of a non-metal or metalloid to those atoms.", "Electrons between the atoms, as in an electride, count as an atom's unless the density has a maximum there.", "The remaining notes are on the crystal's structure and ground state.", "r²SCAN puts the magnetic metals Cr, Fe and Co too low in energy beside many of their compounds, so one that has been made can seem unstable, most of all where that element is among its competing phases.", "r²SCAN can give a metal moments that are too large, or that the real one lacks, and can choose the wrong order."], "values": {"mean_charges_e": {"Lu": 1.67, "Fe": 0.1, "B": -0.94}, "mean_basin_volumes_Å3": {"Lu": 12.1, "Fe": 10.9, "B": 10.5}}, "structure": {"cell": {"a": 3.436, "c": 9.322}, "sites": [["Lu", "2a", 0, 0, 0], ["Fe", "4d", 0, 0.5, 0.25], ["B", "4e", 0, 0, 0.394]], "relaxed_in": "r²SCAN", "starting_structure": "a calculated one from the Materials Project"}, "ground_state": {"method": "r²SCAN", "program": "our DFT code", "energy_above_hull_meV_per_atom": 43, "magnetic_order": "ferromagnetic"}, "run_times": {"this_property": ["Our DFT code, r²SCAN single point with Bader charges (5 atoms, 1,600 k-points, spin-polarised): 21 s on 4 vCPUs (AMD EPYC)."]}}